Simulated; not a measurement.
{"formula": "Hf6CoSb2", "space_group": "P-62m", "property": "Mössbauer parameters", "of": {"nucleus": "121Sb"}, "method": {"name": "r²SCAN", "program": "dft", "known_error": "In our tests its isomer shifts missed 16 measured ones by 0.5 mm/s on average, and its quadrupole couplings missed 83 measured ones of various elements, three of them Sb's, by 10% in the median."}, "notes": ["The parameters are for atoms at rest. Velocities are for the γ ray of 37.13 keV. The coupling is eQVzz, for the ground level's tabulated quadrupole moment Q of −543 mb (Stone, IAEA, INDC(NDS)-0833, 2021).", "The isomer shift is against InSb, from the density at the nucleus by a straight line that is fitted to the measured shifts of 16 sites. In our tests that line put InSb itself at +0.47 mm/s, and not at zero. How well it ranks similar crystals hasn't been tested.", "Spin–orbit coupling is left out, which can move the gradients at and beside Hf and Sb. In our tests it moved some heavy elements' by next to nothing, and Bi's in Bi₂Se₃ by over half."], "values": {"sites": {"Sb": {"isomer_shift_mm_per_s": 2.35, "quadrupole_coupling_mm_per_s": 1.12, "Vzz_1e21_V_per_m2": -2.56, "asymmetry": 0, "Vzz_axis": "along c"}}}, "structure": {"cell": {"a": 7.704, "c": 3.572}, "sites": [["Hf", "3f", 0.3977, 0, 0], ["Hf", "3g", 0.7613, 0, 0.5], ["Co", "1a", 0, 0, 0], ["Sb", "2d", "1/3", "2/3", 0.5]], "relaxed_in": "r²SCAN", "starting_structure": "a calculated one from the Materials Project"}, "ground_state": {"method": "r²SCAN", "program": "dft", "energy_above_hull_meV_per_atom": 0, "magnetic_order": "none"}, "notes_on_the_results": {"notes": ["By Löwdin's projections, Sb's valence shell holds 1.42 s and 3.68 p electrons, of which the p orbital along the axis of Vzz holds 1.22 electrons, and the two across it 1.23 each on average. These counts move charge from anions to cations, so they compare only between sites with like neighbours, and to about 0.03 electron. In our tests an imbalance of under 0.2 electron followed the gradient poorly. In a few test crystals an s electron was worth about −19 mm/s of shift, and a p electron +1."]}, "run_times": {"this_property": ["r²SCAN single point with electric field gradients (9 atoms, 2,783 k-points): 44 s on 16 vCPUs (AMD EPYC).", "r²SCAN single point with electric field gradients (9 atoms, 1,458 k-points): 83 s on 4 vCPUs (AMD EPYC).", "r²SCAN single point (9 atoms, 686 k-points): 70 s on 4 vCPUs (AMD EPYC).", "Together these used 22 vCPU-minutes."]}}